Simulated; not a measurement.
{"material": "amorphous SiO₂/largely crystalline HfO₂ with an oxide layer of Ta", "family": "dipole layers between amorphous silica and largely crystalline hafnia", "design": {"dopant": "Ta", "codopant": null, "share": 50}, "added_cations_1e14_per_cm2": {"Ta": 7.26}, "method": "Learned potentials made this structure. NEP89 quenched the two films, and PET-MAD relaxed them, and then, with every mass set to 25 u, melted the middle of the stack at 5000 K, held it at 3200 K for 4.5 ps, cooled it to 1400 K in 9 ps and then to 100 K, and relaxed it. r²SCAN at 500 eV (PAW, Γ point, dipole correction) then relaxed it for up to 12 steps, towards 0.12 eV/Å. Atoms tagged 0 stayed where the potentials put them, and those tagged 2 moved as one body. The undoped stacks' and crystalline oxides' values were calculated beforehand in the DFT code, with the same PAW files. A threshold shift is the vacuum step of a blank, which is the same stack with a layer of HfO₂, less this stack's.", "check_against_measurements": "This method missed its check: for six elements, differences between mean shifts were 0.32 V off, where 0.25 was allowed and predicting no change gives 0.44. That supports a large change's direction, and not its size. The other quantities are unchecked.", "limits": "There is no silicon channel, gate metal or fixed charge, and the layer was put at the interface by hand. The potentials have no explicit long-range electrostatics. PET-MAD's energies favour large dipoles more than r²SCAN's do, so it probably exaggerates differences between layers. The slab's free faces can set its gap. The melt's height is fixed by an assumed volume for each oxide, which the added thickness mostly repeats.", "note": "This is one small glass. Its step scatters from glass to glass by 0.6 to 1.2 V, depending on the layer, so only the mean of many is a prediction. A state's shares are as the DFT code divides it among the atoms, and another division would give other shares.", "zero_of_the_shifts": "The blank only adds HfO₂ to HfO₂, which should shift nothing, yet its vacuum step lies 0.26 ± 0.05 V from that of the stack with no layer, for an unknown cause. So the zero of these shifts is unsure by about that much, and those from the blank were mostly more negative than the measured ones. This layer's mean shift is negative from the blank and positive from the stack with no layer, so the calculation doesn't show which way it moves a threshold.", "threshold_shift_of_all_cells_V": {"mean": -0.119, "standard_error": 0.067, "cells": 127, "mean_from_the_stack_with_no_layer": 0.142}, "r2SCAN": {"vacuum_step_hafnia_less_silica_eV": -0.559, "slab_gap_eV": 3.714, "highest_filled_state_shares": {"O": 0.95, "Si": 0.0, "Hf": 0.05, "Ta": 0.0}, "lowest_empty_state_shares": {"O": 0.35, "Si": 0.01, "Hf": 0.09, "Ta": 0.55}, "threshold_shift_V": -0.237, "largest_force_left_eV_per_angstrom": 0.043, "dopants": {"Ta": {"effective_coordination_number": 4.77, "oxygen_bond_angstrom": 1.918, "share_of_its_oxygens_on_Si": 0.29, "share_of_its_oxygens_on_Hf": 0.57}}, "Si_O_Si_bridges": 43, "oxygens_on_one_Si": 10, "O_O_bonds": 0}, "structure_from_the_learned_potentials": {"cell_angstrom": [10.5, 10.5, 30.0], "elements": "O Si O O Si O O O Si O O O Si Si O O Si O O Si Si Si O O O O O O O Si Si O O Si O Si Si O Si O O O O O O O Si O O Si O Si O Si O Si O O O Si O O O Si O O Si Si O O O O O O Hf O O Hf O Hf O Hf O O Hf O O O O O O Hf O O Hf Hf O O Hf O Hf O O O O O O Hf Hf Hf O Hf O Hf Hf O Hf O O O O Hf O O O Hf Hf O O Hf O O O Hf O O Hf O O O Hf O O O O O O Ta Ta O O O O O Ta O O O O Ta O Ta O Ta O O O O Ta O O Ta", "tags": "1110100111100111100000000110110111001101000010001111101001101001000010112221222212112121221121211111221121111122211211221122122112221211122212211111111111111111111111111111", "positions_angstrom": [[0.584, 9.888, 12.712], [10.229, 0.162, 11.571], [5.95, 6.151, 9.393], [5.727, 4.44, 7.567], [2.897, 8.343, 11.025], [9.86, 3.636, 6.167], [4.069, 10.345, 7.906], [7.686, 7.657, 10.62], [9.503, 2.788, 12.953], [6.837, 3.809, 9.908], [8.974, 6.254, 15.883], [3.89, 1.062, 5.563], [5.192, 7.603, 6.351], [6.038, 0.547, 11.142], [0.984, 5.418, 10.757], [3.2, 5.795, 9.449], [1.65, 6.323, 9.551], [2.062, 2.992, 5.916], [9.553, 6.292, 6.325], [6.739, 4.906, 8.725], [4.602, 10.347, 6.361], [10.162, 10.208, 6.793], [0.714, 2.523, 8.104], [4.682, 3.587, 5.479], [3.867, 2.398, 7.822], [7.717, 7.765, 13.253], [2.084, 5.095, 13.356], [0.279, 1.008, 5.996], [9.0, 2.385, 9.542], [8.519, 8.662, 9.644], [3.622, 2.554, 6.202], [1.662, 7.883, 10.062], [4.809, 0.995, 12.074], [6.789, 8.003, 11.924], [6.201, 0.14, 6.528], [4.479, 6.776, 9.195], [0.457, 9.784, 14.335], [0.555, 1.071, 10.494], [4.22, 1.172, 8.848], [3.168, 1.455, 10.041], [7.399, 4.626, 5.591], [4.439, 8.884, 5.653], [8.222, 4.952, 8.038], [5.248, 6.187, 5.557], [5.62, 0.831, 9.589], [1.017, 6.368, 8.033], [5.783, 4.693, 5.975], [9.318, 7.638, 8.661], [10.089, 5.934, 12.975], [0.792, 5.041, 12.336], [4.174, 6.218, 14.824], [3.286, 0.901, 11.555], [9.444, 1.244, 12.465], [8.778, 4.847, 6.492], [6.389, 9.553, 11.667], [7.301, 9.563, 7.031], [8.658, 9.953, 6.252], [0.449, 3.472, 12.57], [2.82, 7.372, 12.313], [10.303, 7.266, 7.417], [7.243, 1.556, 11.321], [10.142, 0.188, 8.347], [4.367, 7.405, 7.722], [7.898, 2.859, 10.649], [7.586, 9.566, 8.634], [0.325, 8.695, 6.763], [10.347, 1.604, 9.115], [0.586, 2.57, 6.488], [8.526, 3.631, 11.932], [6.732, 8.081, 6.628], [9.33, 9.605, 10.715], [4.277, 8.04, 10.207], [8.886, 9.616, 22.506], [5.386, 6.894, 22.706], [1.887, 8.368, 24.091], [6.992, 5.467, 20.866], [3.628, 1.972, 24.515], [0.133, 0.531, 22.985], [5.379, 4.364, 22.509], [0.133, 5.78, 22.992], [7.365, 10.467, 16.051], [5.388, 8.367, 24.096], [3.789, 6.237, 17.803], [6.952, 2.417, 15.502], [7.134, 0.53, 22.992], [5.989, 10.269, 18.666], [7.132, 1.969, 24.52], [3.715, 3.249, 20.418], [0.136, 9.663, 24.458], [1.884, 6.893, 22.703], [0.682, 0.725, 20.64], [2.576, 1.783, 16.935], [1.883, 1.644, 22.699], [0.015, 3.346, 20.609], [8.88, 3.116, 24.096], [1.743, 7.064, 20.352], [5.294, 4.817, 19.135], [10.152, 8.368, 14.508], [7.614, 1.234, 19.089], [1.357, 6.828, 16.389], [1.881, 3.115, 24.093], [7.139, 9.663, 24.468], [6.187, 2.413, 18.17], [1.85, 2.626, 15.25], [3.636, 7.224, 24.515], [6.719, 8.263, 20.666], [3.506, 5.962, 20.736], [5.494, 6.771, 19.852], [5.567, 9.792, 16.72], [10.15, 6.379, 17.626], [0.133, 1.969, 24.516], [3.634, 5.78, 22.99], [8.885, 6.894, 22.704], [1.672, 2.456, 20.613], [3.168, 4.592, 18.836], [8.883, 1.646, 22.703], [0.474, 9.887, 19.128], [10.439, 8.544, 17.553], [3.638, 9.666, 24.467], [0.137, 7.221, 24.52], [1.896, 2.733, 18.622], [9.113, 4.666, 20.149], [5.391, 9.614, 22.51], [5.384, 1.642, 22.706], [8.958, 6.877, 19.272], [8.887, 8.367, 24.093], [7.133, 5.779, 22.994], [0.121, 5.919, 20.998], [10.022, 0.364, 15.051], [3.633, 0.53, 22.989], [7.124, 4.412, 24.47], [1.89, 9.615, 22.506], [9.206, 2.82, 14.508], [5.38, 3.118, 24.095], [6.875, 0.533, 20.902], [3.858, 0.491, 20.865], [5.769, 3.619, 20.55], [8.875, 4.366, 22.512], [7.138, 7.22, 24.521], [1.881, 4.364, 22.509], [8.725, 8.358, 20.56], [0.126, 4.412, 24.466], [3.629, 4.415, 24.467], [7.687, 2.962, 20.182], [4.224, 8.334, 20.161], [5.999, 4.971, 16.401], [1.642, 0.138, 17.594], [2.905, 3.232, 13.808], [5.143, 6.714, 16.564], [8.976, 1.647, 17.571], [3.751, 3.499, 17.223], [9.489, 4.614, 18.246], [1.809, 9.534, 15.147], [6.121, 7.405, 18.089], [4.064, 6.094, 13.02], [0.26, 8.516, 20.646], [2.855, 9.859, 11.483], [5.996, 8.135, 15.614], [5.586, 6.963, 12.267], [1.91, 8.51, 16.862], [8.887, 9.999, 19.408], [8.572, 1.39, 15.791], [2.521, 1.787, 12.656], [5.558, 3.134, 16.498], [4.427, 3.032, 14.777], [3.844, 8.597, 16.769], [1.433, 5.756, 18.855], [4.228, 4.32, 12.542], [9.108, 6.95, 14.201], [4.412, 0.97, 16.526], [2.037, 8.462, 18.876], [5.267, 9.846, 20.45]]}, "structure_after_r2SCAN": {"cell_angstrom": [10.5, 10.5, 30.0], "elements": "O Si O O Si O O O Si O O O Si Si O O Si O O Si Si Si O O O O O O O Si Si O O Si O Si Si O Si O O O O O O O Si O O Si O Si O Si O Si O O O Si O O O Si O O Si Si O O O O O O Hf O O Hf O Hf O Hf O O Hf O O O O O O Hf O O Hf Hf O O Hf O Hf O O O O O O Hf Hf Hf O Hf O Hf Hf O Hf O O O O Hf O O O Hf Hf O O Hf O O O Hf O O Hf O O O Hf O O O O O O Ta Ta O O O O O Ta O O O O Ta O Ta O Ta O O O O Ta O O Ta", "tags": "1110100111100111100000000110110111001101000010001111101001101001000010112221222212112121221121211111221121111122211211221122122112221211122212211111111111111111111111111111", "positions_angstrom": [[0.628, 9.969, 12.68], [10.24, 0.209, 11.557], [5.955, 6.156, 9.384], [5.727, 4.44, 7.567], [2.921, 8.406, 10.984], [9.86, 3.636, 6.167], [4.069, 10.345, 7.906], [7.695, 7.683, 10.614], [9.564, 2.882, 12.869], [6.818, 3.794, 9.885], [9.014, 6.42, 15.88], [3.89, 1.062, 5.563], [5.192, 7.603, 6.351], [6.051, 0.584, 11.132], [0.968, 5.531, 10.745], [3.197, 5.81, 9.446], [1.662, 6.38, 9.538], [2.062, 2.992, 5.916], [9.553, 6.292, 6.325], [6.739, 4.906, 8.725], [4.602, 10.347, 6.361], [10.162, 10.208, 6.793], [0.714, 2.523, 8.104], [4.682, 3.587, 5.479], [3.867, 2.398, 7.822], [7.752, 7.857, 13.238], [2.099, 5.19, 13.332], [0.279, 1.008, 5.996], [8.993, 2.383, 9.509], [8.533, 8.679, 9.645], [3.622, 2.554, 6.202], [1.703, 7.955, 9.994], [4.834, 1.053, 12.068], [6.817, 8.059, 11.924], [6.201, 0.14, 6.528], [4.479, 6.776, 9.195], [0.511, 9.897, 14.308], [0.58, 1.093, 10.473], [4.22, 1.172, 8.848], [3.188, 1.506, 10.04], [7.399, 4.626, 5.591], [4.439, 8.884, 5.653], [8.222, 4.952, 8.038], [5.248, 6.187, 5.557], [5.625, 0.848, 9.578], [1.017, 6.368, 8.033], [5.783, 4.693, 5.975], [9.318, 7.638, 8.661], [10.109, 6.004, 12.978], [0.81, 5.136, 12.318], [4.193, 6.374, 14.801], [3.308, 0.962, 11.558], [9.469, 1.326, 12.423], [8.778, 4.847, 6.492], [6.401, 9.598, 11.652], [7.301, 9.563, 7.031], [8.658, 9.953, 6.252], [0.495, 3.551, 12.439], [2.811, 7.457, 12.28], [10.303, 7.266, 7.417], [7.267, 1.576, 11.306], [10.142, 0.188, 8.347], [4.367, 7.405, 7.722], [7.905, 2.875, 10.622], [7.586, 9.566, 8.634], [0.325, 8.695, 6.763], [10.347, 1.604, 9.115], [0.586, 2.57, 6.488], [8.547, 3.689, 11.863], [6.732, 8.081, 6.628], [9.336, 9.64, 10.712], [4.299, 8.059, 10.184], [8.997, 9.859, 22.413], [5.497, 7.136, 22.612], [1.998, 8.61, 23.998], [7.103, 5.685, 20.777], [3.739, 2.214, 24.422], [0.244, 0.774, 22.892], [5.49, 4.607, 22.415], [0.244, 6.023, 22.899], [7.445, 10.668, 15.929], [5.499, 8.61, 24.002], [3.947, 6.515, 17.808], [7.044, 2.631, 15.396], [7.245, 0.772, 22.899], [6.116, 10.479, 18.562], [7.243, 2.212, 24.427], [3.822, 3.483, 20.354], [0.247, 9.905, 24.365], [1.995, 7.136, 22.61], [0.8, 0.972, 20.539], [2.665, 2.026, 16.894], [1.994, 1.886, 22.606], [0.131, 3.59, 20.553], [8.991, 3.359, 24.003], [1.855, 7.296, 20.283], [5.41, 5.013, 19.069], [10.189, 8.494, 14.48], [7.722, 1.446, 18.997], [1.466, 6.994, 16.329], [1.992, 3.358, 23.999], [7.25, 9.906, 24.375], [6.283, 2.625, 18.077], [1.908, 2.831, 15.211], [3.747, 7.466, 24.422], [6.84, 8.488, 20.579], [3.626, 6.207, 20.662], [5.623, 6.979, 19.74], [5.648, 10.033, 16.624], [10.253, 6.57, 17.568], [0.244, 2.211, 24.423], [3.745, 6.023, 22.897], [8.996, 7.136, 22.611], [1.783, 2.702, 20.547], [3.292, 4.828, 18.765], [8.994, 1.889, 22.61], [0.591, 10.12, 19.047], [10.572, 8.753, 17.469], [3.749, 9.908, 24.373], [0.248, 7.464, 24.426], [2.012, 2.987, 18.557], [9.212, 4.887, 20.082], [5.502, 9.857, 22.417], [5.495, 1.885, 22.613], [9.07, 7.088, 19.198], [8.998, 8.61, 24.0], [7.244, 6.021, 22.9], [0.22, 6.167, 20.91], [10.114, 0.524, 14.993], [3.744, 0.772, 22.896], [7.235, 4.654, 24.376], [2.001, 9.857, 22.412], [9.315, 2.996, 14.426], [5.491, 3.36, 24.001], [6.976, 0.784, 20.802], [3.974, 0.704, 20.763], [5.881, 3.828, 20.486], [8.986, 4.609, 22.418], [7.249, 7.462, 24.427], [1.992, 4.607, 22.416], [8.849, 8.574, 20.485], [0.237, 4.654, 24.372], [3.74, 4.657, 24.373], [7.804, 3.19, 20.069], [4.373, 8.556, 20.002], [6.084, 5.177, 16.284], [1.767, 0.357, 17.509], [2.964, 3.339, 13.743], [5.261, 6.94, 16.494], [9.078, 1.851, 17.475], [3.85, 3.753, 17.123], [9.629, 4.81, 18.183], [1.888, 9.656, 15.075], [6.322, 7.556, 17.981], [4.072, 6.207, 13.007], [0.375, 8.757, 20.563], [2.897, 9.918, 11.441], [6.063, 8.351, 15.508], [5.606, 7.038, 12.25], [2.019, 8.678, 16.807], [9.006, 10.218, 19.328], [8.654, 1.581, 15.706], [2.54, 1.839, 12.654], [5.65, 3.334, 16.414], [4.5, 3.162, 14.685], [3.965, 8.807, 16.71], [1.565, 5.984, 18.794], [4.228, 4.446, 12.475], [9.153, 7.066, 14.193], [4.509, 1.214, 16.465], [2.153, 8.695, 18.812], [5.389, 10.061, 20.359]]}, "run_times": ["melt and quench of 2 cells with the learned potential PET-MAD, 64 runs (172 atoms): 2,169 to 5,211 s each on 4 vCPUs (AMD EPYC, Intel Xeon).", "r²SCAN relaxation, 128 runs (172 atoms): 123 to 933 s each on 16 vCPUs (AMD EPYC, Intel Xeon).", "HSE06 single point, 4 runs (172 atoms): 501 to 856 s each on 16 vCPUs (AMD EPYC, Intel Xeon)."]}